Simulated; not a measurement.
{"material": "amorphous Fe₆₅B₂₈C₇", "nominal_atomic_percent": {"B": 28.0, "C": 7.0, "Fe": 65.0}, "how_its_cells_were_made": "The learned potential PET-OMat-S 1.0 cooled 4 melts of about 100 atoms (starting temperature 2300 to 2500 K) at 64 to 69 K/ps, with its pressure corrected to DFT's, to 45% of their starting temperature, and then to 300 K in a few ps. VASP, in r²SCAN at one k-point, with collinear spin from a ferromagnetic start, then relaxed each glass's atoms and volume at 0 K. So fast a quench leaves more disorder than a real glass has, and the composition may really crystallise or unmix.", "cell": "Number 2 of 4. One cell's values scatter about the glass's.", "atoms_in_the_cell": {"B": 28, "C": 7, "Fe": 65}, "structure": {"method": "A learned potential's quench, relaxed in r²SCAN by VASP.", "cubic_cell_side_angstrom": 9.854, "positions_angstrom": {"B": [[5.15, 5.53, 9.43], [1.24, 4.65, 6.79], [2.44, 4.0, 1.55], [1.06, 2.88, 6.94], [4.0, 3.06, 6.69], [6.0, 3.75, 9.46], [0.46, 0.92, 2.22], [3.45, 0.45, 9.26], [3.61, 2.35, 4.03], [0.67, 3.5, 4.02], [5.06, 9.76, 2.2], [5.71, 2.89, 1.21], [6.56, 8.77, 2.21], [3.58, 5.44, 8.6], [7.08, 8.04, 3.88], [5.72, 2.65, 6.69], [2.08, 0.27, 2.25], [7.39, 1.32, 3.5], [1.9, 3.14, 0.14], [8.27, 5.01, 1.55], [3.08, 2.12, 9.26], [9.28, 5.12, 0.02], [5.24, 9.31, 6.08], [1.88, 7.33, 0.68], [8.14, 6.5, 0.43], [7.45, 4.36, 4.7], [9.45, 9.18, 9.08], [6.05, 8.88, 7.69]], "C": [[0.35, 9.79, 5.87], [0.56, 6.43, 3.63], [3.66, 9.66, 5.85], [8.41, 6.96, 6.54], [5.19, 5.87, 5.86], [5.11, 5.87, 2.66], [8.6, 2.03, 8.86]], "Fe": [[7.64, 0.35, 8.66], [3.93, 9.02, 7.71], [2.42, 3.54, 5.28], [1.74, 8.97, 8.8], [8.04, 8.55, 0.69], [6.57, 0.79, 6.72], [0.18, 3.66, 1.57], [0.06, 0.98, 7.64], [7.63, 7.67, 8.35], [6.09, 9.73, 4.19], [9.22, 2.07, 3.46], [5.23, 4.37, 7.67], [8.51, 9.46, 2.82], [3.66, 7.33, 9.36], [8.4, 0.16, 5.18], [6.98, 8.12, 5.94], [9.07, 4.97, 3.61], [5.38, 1.89, 3.21], [4.53, 1.47, 5.57], [7.51, 6.81, 2.38], [1.42, 6.27, 5.35], [6.08, 4.95, 1.33], [4.2, 7.68, 5.38], [2.57, 1.35, 7.28], [9.25, 3.73, 5.86], [7.25, 3.49, 2.81], [1.59, 1.07, 0.35], [5.2, 3.91, 5.05], [1.73, 4.96, 3.14], [3.75, 5.75, 4.12], [5.29, 6.84, 7.69], [7.81, 3.18, 0.41], [6.77, 0.99, 1.48], [9.67, 8.32, 7.05], [3.4, 5.32, 6.45], [4.2, 3.86, 2.66], [4.84, 7.78, 2.94], [0.08, 7.18, 9.34], [0.86, 9.63, 3.91], [0.92, 1.67, 5.29], [5.85, 7.25, 0.61], [8.94, 7.31, 4.61], [4.0, 3.85, 0.17], [3.5, 6.03, 1.5], [0.04, 6.54, 1.79], [5.11, 1.95, 8.67], [7.47, 3.02, 7.72], [3.97, 1.51, 1.28], [9.07, 1.09, 0.63], [2.1, 7.65, 3.08], [5.48, 9.49, 9.68], [2.63, 3.71, 8.03], [7.28, 5.3, 8.88], [0.64, 8.88, 1.27], [1.97, 8.75, 5.98], [3.44, 0.09, 3.78], [9.39, 5.63, 7.6], [1.63, 5.28, 0.03], [0.11, 3.38, 8.73], [7.16, 5.5, 6.42], [1.98, 2.31, 2.88], [6.27, 6.03, 4.22], [7.17, 2.43, 5.18], [1.97, 6.7, 7.73], [3.33, 8.92, 1.18]]}}, "density": {"method": "The volume that VASP's r²SCAN gave after the learned potential's quench.", "known_error": "Against 31 measured amorphous metals it was 3% high on average, and its root-mean-square error in a change was 9%.", "g_per_cm3": 6.97}}